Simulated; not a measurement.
{"series": "Knocking the modifier's own atom off bare Mo(100), along the normal (1 in the cell, or 1.3 per nm²)", "what_changes": "the modifier, and with it the site", "about": "These values are gathered from the members' own records, and the series may have further members that aren't given here. A pair of members is compared in the methods that have both. The methods disagree on it if two put it in opposite orders, each by more than any stated margin, and it's otherwise too close to tell if one is within that margin. Signs are counted likewise. A percentage is null where the mean size is within the margin. Agreement between methods doesn't show that they're right.", "quantities": [{"quantity": "the least kick that takes it off, in eV", "methods_and_checks": ["Molecular dynamics in r²SCAN in VASP, on few k-points, with each threshold found to within 3%. Where surfaces are compared, each has one site, chosen for its few bonds to the host, and beside a foreign atom if any is. It needn't be the easiest site. A group's atoms all get the same velocity, and the threshold for a recoil of just one of them could be quite different. A sample was searched again in other functionals. Three thresholds in r²SCAN were checked against electron-beam damage. A threshold's largest part is the energy to free an atom, which was checked by 24 elements' cohesive energies, without zero-point or spin–orbit terms. In r²SCAN those are a mean of 0.36 eV (6%) off, and the differences between elements 0.51 eV (25%), of which 94% have the right sign. The three thresholds meet the marks that were set beforehand, but those differences miss theirs, of 20%, so a comparison between elemental solids is rough."], "members": [{"member": "added Cl: Cl from atom 56, with 2 bonds to Mo", "note": "Its own record lists doubts.", "r²SCAN": 4.74}, {"member": "added F: F from atom 56, with 2 bonds to Mo", "note": "Its own record lists doubts.", "r²SCAN": 5.62}, {"member": "added S: S from atom 56, with 5 bonds to Mo", "note": "Its own record lists doubts.", "r²SCAN": 7.18}]}, {"quantity": "the frozen removal energy, in eV", "methods_and_checks": ["In VASP, on few k-points. The energy to take the kicked atoms far away with every atom frozen, theirs and the slab's, as single points on the r²SCAN structure. The slab and the free atoms are each neutral, and each the lowest that a few starting spins led to. The other methods start from r²SCAN's electronic states, and only rVV10 has long-range dispersion. Nothing relaxes, so it's more than a desorption energy. It can't be measured."], "members": [{"member": "added Cl: Cl from atom 56, with 2 bonds to Mo", "note": "Its own record lists doubts.", "r²SCAN": 4.64, "r²SCAN+rVV10": 4.77, "PBEsol": 4.84, "RPBE": 4.19}, {"member": "added F: F from atom 56, with 2 bonds to Mo", "note": "Its own record lists doubts.", "r²SCAN": 5.52, "r²SCAN+rVV10": 5.57, "PBEsol": 5.8, "RPBE": 5.14}, {"member": "added S: S from atom 56, with 5 bonds to Mo", "note": "Its own record lists doubts.", "r²SCAN": 6.94, "r²SCAN+rVV10": 7.12, "PBEsol": 7.39, "RPBE": 6.3}], "agreement": {"margin": 0.1, "all methods": {"on_each_member's_sign": {"agree": 3, "disagree": 0}, "on_each_pair's_order": {"agree": 3, "disagree": 0}}, "r²SCAN+rVV10 against r²SCAN": {"on_each_member's_sign": {"agree": 3, "disagree": 0}, "on_each_pair's_order": {"agree": 3, "disagree": 0}, "mean_difference": 0.12, "mean_absolute_difference_as_percent_of_the_mean_size": 2.1, "mean_absolute_difference_in_changes_between_members_as_percent_of_their_mean_size": 5.7}, "PBEsol against r²SCAN": {"on_each_member's_sign": {"agree": 3, "disagree": 0}, "on_each_pair's_order": {"agree": 3, "disagree": 0}, "mean_difference": 0.31, "mean_absolute_difference_as_percent_of_the_mean_size": 5.4, "mean_absolute_difference_in_changes_between_members_as_percent_of_their_mean_size": 10.9}, "RPBE against r²SCAN": {"on_each_member's_sign": {"agree": 3, "disagree": 0}, "on_each_pair's_order": {"agree": 3, "disagree": 0}, "mean_difference": -0.49, "mean_absolute_difference_as_percent_of_the_mean_size": 8.6, "mean_absolute_difference_in_changes_between_members_as_percent_of_their_mean_size": 11.3}}}]}